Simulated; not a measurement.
{"material": "PbTiO₃/Sr₀.₅Pb₀.₅TiO₃ on SrTiO₃(001)", "family": "junctions of perovskite oxides", "design": {"substrate": "SrTiO3", "face": "001", "first": "PbTiO3", "second": "Sr0.5Pb0.5TiO3"}, "junction": "PbTiO₃/Sr₀.₅Pb₀.₅TiO₃ on SrTiO₃(001)", "structure": "perovskite", "substrate": "SrTiO₃", "face": "(001)", "method": {"program": "dft", "version": "0.2.0 for most permittivities and relaxations of superlattices", "settings": "PAW at 520 eV. Each layer is relaxed in r²SCAN as a strained bulk crystal. Its band edges are those of a dielectric-dependent hybrid, which is PBE0 with its share of exact exchange set once to the inverse of the layer's electronic permittivity in r²SCAN. r²SCAN adds the shifts from a finer k-mesh and from spin–orbit coupling. The potentials at the atoms of an r²SCAN superlattice line up the two layers, whose middles are held while the interfaces relax, and the barriers are the mean of its two interfaces'."}, "check_against_measurements": {"summary": "The barrier for holes was compared with five measured junctions (Schafranek et al., 2011; Treske et al., 2015; Baniecki et al., 2017; Kim et al., 2019; Hoffmann et al., 2026), which are too few for a verdict. Two of the five are photoemission values that their authors think 0.3 and 0.4 eV too small, and two more junctions were left out since laboratories disagree. Its mean error was 0.58 eV in a value, more than the measured values' mean size of 0.34 eV, and 0.43 eV in a change between two junctions, which beats predicting no change (0.73 eV) only through one of the five. Two barriers calculated as 1.1 eV were measured as 0.16 and 0.30 eV, and one calculated as −0.54 eV as 0.15 eV. HSE06, which hadn't been chosen beforehand, did better on the same five, with 0.37 eV in a value and 0.16 eV in a change. The barrier for electrons did worse than predicting no change, with a mean error of 1.2 eV on six junctions, whose values were derived from valence offsets and gaps, or from tunnelling fits that their authors call underestimates (Kim et al., 2017 and 2019; Cho et al., 2021). Alloys and the gaps are unchecked.", "properties": {"barrier for holes": {"bar": "missed, with too few cases, an error in a change of 0.43 eV, against a bar of 0.35 and 0.73 for predicting no change, and an error in a value of 0.58 eV, against a bar of 0.17", "least_change_taken_as_resolved": "0.75 eV"}}, "failed": {"barrier for electrons": "an error in a change of 0.83 eV, against a bar of 0.13 and 0.27 for predicting no change"}}, "warnings": "An alloy is one small ordered cell, the interfaces are undoped, and the atoms don't vibrate. Whether a layer could be grown, or would relax its strain, separate or take another structure, is untested. Each bulk layer keeps a centre of inversion, so a ferroelectric is calculated unpolarised. The superlattice's free planes can polarise. In five junctions with a titanate, barring their moves in the plane changed the r²SCAN line-up by up to 0.05 eV. Relaxed in the DFT code's r²SCAN, eleven alloys' lattice constants lay from 0.1% below to 0.8% above the interpolated ones, so an alloy's strains can be out by that much. Two B cations in equal amounts are in rock-salt order, whose gap may be far from a random alloy's. The layers share an AO plane at one interface and a BO₂ plane at the other, and the barriers are the mean of the two. Those planes leave no charge even where the cations' valences differ, so any electron gas is left out.", "definitions": "The barrier for electrons is the second layer's conduction edge less the first's, and that for holes is the first's valence edge less the second's. Of the four methods, the last is the result, and the only one that the check against measurements speaks of. The substrate only sets the lattice in the plane. Strain is positive under tension, against a lattice that in an alloy is interpolated linearly between calculated ones.", "barriers_from_the_first_layer_into_the_second_eV": {"r²SCAN": {"electrons": 0.008, "holes": -0.026}, "HSE06": {"electrons": -0.009, "holes": -0.013}, "dielectric-dependent hybrid": {"electrons": 0.062, "holes": 0.067}, "that hybrid with spin–orbit coupling": {"electrons": 0.074, "holes": 0.052}}, "calculated_alignment": "between straddling and staggered, as one barrier is under 0.1 eV", "layers": [{"material": "PbTiO₃", "is_an_ordered_model_of_an_alloy": false, "strains_along_the_cell_vectors_in_the_plane_percent": [-0.72, -0.72], "principal_strains_in_the_plane_percent": [-0.72, -0.72], "strain_along_the_growth_percent": 0.75, "mean_bonds_A": {"Ti–O": 1.966}, "mean_B_O_B_angles_degrees": {"in the plane": 171.3, "across the plane": 179.8}, "electronic_permittivity_r2scan": 7.59, "share_of_exact_exchange": 0.132, "orbitals_of_the_edges_r2scan": {"valence": {"O 2p": 0.729, "Pb 6s": 0.269}, "conduction": {"Ti 3d": 0.999}}, "gap_eV": {"r²SCAN": 1.809, "HSE06": 2.621, "dielectric-dependent hybrid": 2.442, "that hybrid with spin–orbit coupling": 2.41}, "structure_before_relaxing_A": {"symbols": ["O", "O", "O", "O", "O", "O", "O", "O", "O", "O", "O", "O", "Ti", "Ti", "Ti", "Ti", "Pb", "Pb", "Pb", "Pb"], "cell": [[5.524, 0.0, 0.0], [0.0, 5.524, 0.0], [0.0, 0.0, 7.903139]], "positions": [[1.2429, 1.5191, -0.197571], [4.0049, 1.2429, 0.197571], [1.5191, 4.2811, -0.197571], [4.2811, 4.0049, 0.197571], [0.276211, 0.0, 1.975785], [2.485789, 2.762, 1.975785], [1.5191, 1.2429, 4.14914], [4.2811, 1.5191, 3.753999], [1.2429, 4.0049, 4.14914], [4.0049, 4.2811, 3.753999], [-0.276211, 0.0, 5.927354], [3.038211, 2.762, 5.927354], [0.0, 0.0, 0.0], [2.762, 2.762, 0.0], [0.0, 0.0, 3.951569], [2.762, 2.762, 3.951569], [2.762, 0.0, 1.975785], [0.0, 2.762, 1.975785], [2.762, 0.0, 5.927354], [0.0, 2.762, 5.927354]]}, "structure_after_relaxing_A": {"symbols": ["O", "O", "O", "O", "O", "O", "O", "O", "O", "O", "O", "O", "Ti", "Ti", "Ti", "Ti", "Pb", "Pb", "Pb", "Pb"], "cell": [[5.524, 0.0, 0.0], [0.0, 5.524, 0.0], [0.0, -0.000672, 7.927784]], "positions": [[1.275947, 1.485381, 7.925175], [4.037947, 1.275946, 0.002609], [1.486053, 4.247381, 7.925175], [4.248053, 4.037946, 0.002609], [0.004009, -0.000168, 1.981946], [2.757991, 2.761832, 1.981946], [1.486053, 1.27561, 3.966501], [4.248053, 1.485717, 3.961283], [1.275947, 4.03761, 3.966501], [4.037947, 4.247717, 3.961283], [5.519991, -0.000504, 5.945838], [2.766009, 2.761496, 5.945838], [-0.0, -0.0, -0.0], [2.762, 2.762, -0.0], [0.0, -0.000336, 3.963892], [2.762, 2.761664, 3.963892], [2.761705, -0.000168, 1.981946], [0.000295, 2.761832, 1.981946], [2.762295, -0.000504, 5.945838], [-0.000295, 2.761496, 5.945838]]}}, {"material": "Sr₀.₅Pb₀.₅TiO₃", "is_an_ordered_model_of_an_alloy": true, "strains_along_the_cell_vectors_in_the_plane_percent": [-0.36, -0.36], "principal_strains_in_the_plane_percent": [-0.36, -0.36], "strain_along_the_growth_percent": 0.46, "mean_bonds_A": {"Ti–O": 1.961}, "mean_B_O_B_angles_degrees": {"in the plane": 172.2, "across the plane": 179.9}, "electronic_permittivity_r2scan": 6.53, "share_of_exact_exchange": 0.153, "orbitals_of_the_edges_r2scan": {"valence": {"O 2p": 0.734, "Pb 6s": 0.264}, "conduction": {"Ti 3d": 0.994}}, "gap_eV": {"r²SCAN": 1.791, "HSE06": 2.598, "dielectric-dependent hybrid": 2.571, "that hybrid with spin–orbit coupling": 2.535}, "structure_before_relaxing_A": {"symbols": ["O", "O", "O", "O", "O", "O", "O", "O", "O", "O", "O", "O", "Ti", "Ti", "Ti", "Ti", "Sr", "Pb", "Sr", "Pb"], "cell": [[5.524, 0.0, 0.0], [0.0, 5.524, 0.0], [0.0, 0.0, 7.857019]], "positions": [[1.2429, 1.5191, -0.196435], [4.0049, 1.2429, 0.196435], [1.5191, 4.2811, -0.196435], [4.2811, 4.0049, 0.196435], [0.276186, 0.0, 1.964255], [2.485814, 2.762, 1.964255], [1.5191, 1.2429, 4.124945], [4.2811, 1.5191, 3.732074], [1.2429, 4.0049, 4.124945], [4.0049, 4.2811, 3.732074], [-0.276186, 0.0, 5.892764], [3.038186, 2.762, 5.892764], [0.0, 0.0, 0.0], [2.762, 2.762, 0.0], [0.0, 0.0, 3.928509], [2.762, 2.762, 3.928509], [2.762, 0.0, 1.964255], [0.0, 2.762, 1.964255], [2.762, 0.0, 5.892764], [0.0, 2.762, 5.892764]]}, "structure_after_relaxing_A": {"symbols": ["O", "O", "O", "O", "O", "O", "O", "O", "O", "O", "O", "O", "Ti", "Ti", "Ti", "Ti", "Sr", "Pb", "Sr", "Pb"], "cell": [[5.524, 0.0, 0.0], [0.0, 5.524, 0.0], [0.0, -0.000432, 7.875706]], "positions": [[1.302076, 1.459472, 7.873967], [4.034613, 1.272602, 0.001596], [1.489387, 4.250966, 7.87411], [4.221924, 4.064096, 0.00174], [0.002323, -0.000108, 1.968927], [2.759431, 2.761892, 1.968927], [1.489387, 1.272387, 3.93945], [4.221924, 1.459688, 3.936113], [1.302076, 4.06388, 3.939593], [4.034613, 4.251182, 3.936257], [5.521677, -0.000324, 5.90678], [2.764569, 2.761676, 5.90678], [-0.0, 0.0, 0.0], [2.762, 2.762, -0.0], [-0.0, -0.000216, 3.937853], [2.762, 2.761784, 3.937853], [2.762085, -0.000108, 1.968927], [0.00027, 2.761892, 1.968927], [2.761915, -0.000324, 5.90678], [-0.00027, 2.761676, 5.90678]]}}], "superlattice": {"thicknesses_A": {"PbTiO₃": 21.8, "Sr₀.₅Pb₀.₅TiO₃": 25.6}, "atoms_held": [1, 3, 6, 8, 11, 14, 17, 20, 23, 26, 29, 31, 34, 36, 39, 42, 45, 48, 51, 53, 56, 59, 63, 66, 70, 73, 76, 79, 82, 85, 89, 92, 95, 98, 102, 105, 108, 111, 115, 118], "structure_before_relaxing_A": {"symbols": ["O", "O", "O", "O", "O", "O", "O", "O", "O", "O", "O", "O", "O", "O", "O", "O", "O", "O", "O", "O", "O", "O", "O", "O", "O", "O", "O", "O", "O", "O", "O", "O", "O", "Ti", "Ti", "Ti", "Ti", "Ti", "Ti", "Ti", "Ti", "Ti", "Ti", "Ti", "Pb", "Pb", "Pb", "Pb", "Pb", "Pb", "Pb", "Pb", "Pb", "Pb", "Pb", "O", "O", "O", "O", "O", "O", "O", "O", "O", "O", "O", "O", "O", "O", "O", "O", "O", "O", "O", "O", "O", "O", "O", "O", "O", "O", "O", "O", "O", "O", "O", "O", "O", "O", "O", "O", "O", "O", "O", "Ti", "Ti", "Ti", "Ti", "Ti", "Ti", "Ti", "Ti", "Ti", "Ti", "Ti", "Ti", "Ti", "Sr", "Sr", "Sr", "Pb", "Pb", "Pb", "Sr", "Sr", "Sr", "Sr", "Pb", "Pb", "Pb"], "cell": [[5.524, 0.0, 0.0], [0.0, 5.524, 0.0], [0.0, -0.003252, 47.397451]], "positions": [[1.275947, 1.482801, 47.394842], [1.275947, 1.485381, 7.925175], [1.275947, 1.484709, 15.852959], [4.037947, 1.275274, 7.930393], [4.037947, 1.274602, 15.858177], [1.486053, 4.244801, 47.394842], [1.486053, 4.247381, 7.925175], [1.486053, 4.246709, 15.852959], [4.248053, 4.037274, 7.930393], [4.248053, 4.036602, 15.858177], [0.004009, 5.523832, 1.981946], [0.004009, 5.52316, 9.90973], [0.004009, 5.522488, 17.837514], [2.757991, 2.761832, 1.981946], [2.757991, 2.76116, 9.90973], [2.757991, 2.760488, 17.837514], [1.486053, 1.27561, 3.966501], [1.486053, 1.274938, 11.894285], [1.486053, 1.274266, 19.822069], [4.248053, 1.485717, 3.961283], [4.248053, 1.485045, 11.889067], [4.248053, 1.484373, 19.816851], [1.275947, 4.03761, 3.966501], [1.275947, 4.036938, 11.894285], [1.275947, 4.036266, 19.822069], [4.037947, 4.247717, 3.961283], [4.037947, 4.247045, 11.889067], [4.037947, 4.246373, 19.816851], [5.519991, 5.523496, 5.945838], [5.519991, 5.522824, 13.873622], [2.766009, 2.761496, 5.945838], [2.766009, 2.760824, 13.873622], [2.766009, 2.760152, 21.801406], [0.0, 0.0, 0.0], [0.0, 5.523328, 7.927784], [0.0, 5.522656, 15.855568], [2.762, 2.761328, 7.927784], [2.762, 2.760656, 15.855568], [0.0, 5.523664, 3.963892], [0.0, 5.522992, 11.891676], [0.0, 5.52232, 19.81946], [2.762, 2.761664, 3.963892], [2.762, 2.760992, 11.891676], [2.762, 2.76032, 19.81946], [2.761705, 5.523832, 1.981946], [2.761705, 5.52316, 9.90973], [2.761705, 5.522488, 17.837514], [0.000295, 2.761832, 1.981946], [0.000295, 2.76116, 9.90973], [0.000295, 2.760488, 17.837514], [2.762295, 5.523496, 5.945838], [2.762295, 5.522824, 13.873622], [5.523705, 2.761496, 5.945838], [5.523705, 2.760824, 13.873622], [5.523705, 2.760152, 21.801406], [1.302076, 1.457948, 23.768593], [1.302076, 1.457516, 31.644299], [1.302076, 1.457084, 39.520005], [4.034613, 1.270646, 23.771928], [4.034613, 1.270214, 31.647634], [4.034613, 1.269782, 39.52334], [4.034613, 1.272602, 0.001596], [1.489387, 4.249442, 23.768736], [1.489387, 4.24901, 31.644442], [1.489387, 4.248578, 39.520148], [4.221924, 4.06214, 23.772072], [4.221924, 4.061708, 31.647778], [4.221924, 4.061276, 39.523484], [4.221924, 4.064096, 0.00174], [0.002323, 5.521936, 25.739259], [0.002323, 5.521504, 33.614965], [0.002323, 5.521072, 41.490671], [2.759431, 2.759936, 25.739259], [2.759431, 2.759504, 33.614965], [2.759431, 2.759072, 41.490671], [1.489387, 1.270431, 27.709782], [1.489387, 1.269999, 35.585488], [1.489387, 1.269567, 43.461194], [4.221924, 1.457732, 27.706445], [4.221924, 1.4573, 35.582151], [4.221924, 1.456868, 43.457857], [1.302076, 4.061924, 27.709925], [1.302076, 4.061492, 35.585631], [1.302076, 4.06106, 43.461337], [4.034613, 4.249226, 27.706589], [4.034613, 4.248794, 35.582295], [4.034613, 4.248362, 43.458001], [5.521677, 5.522152, 21.801406], [5.521677, 5.52172, 29.677112], [5.521677, 5.521288, 37.552818], [5.521677, 5.520856, 45.428524], [2.764569, 2.75972, 29.677112], [2.764569, 2.759288, 37.552818], [2.764569, 2.758856, 45.428524], [0.0, 5.522044, 23.770332], [0.0, 5.521612, 31.646038], [0.0, 5.52118, 39.521744], [2.762, 2.760044, 23.770332], [2.762, 2.759612, 31.646038], [2.762, 2.75918, 39.521744], [2.762, 2.762, -0.0], [0.0, 5.521828, 27.708185], [0.0, 5.521396, 35.583891], [0.0, 5.520964, 43.459597], [2.762, 2.759828, 27.708185], [2.762, 2.759396, 35.583891], [2.762, 2.758964, 43.459597], [2.762085, 5.521936, 25.739259], [2.762085, 5.521504, 33.614965], [2.762085, 5.521072, 41.490671], [0.00027, 2.759936, 25.739259], [0.00027, 2.759504, 33.614965], [0.00027, 2.759072, 41.490671], [2.761915, 5.522152, 21.801406], [2.761915, 5.52172, 29.677112], [2.761915, 5.521288, 37.552818], [2.761915, 5.520856, 45.428524], [5.52373, 2.75972, 29.677112], [5.52373, 2.759288, 37.552818], [5.52373, 2.758856, 45.428524]]}, "structure_after_relaxing_A": {"symbols": ["O", "O", "O", "O", "O", "O", "O", "O", "O", "O", "O", "O", "O", "O", "O", "O", "O", "O", "O", "O", "O", "O", "O", "O", "O", "O", "O", "O", "O", "O", "O", "O", "O", "Ti", "Ti", "Ti", "Ti", "Ti", "Ti", "Ti", "Ti", "Ti", "Ti", "Ti", "Pb", "Pb", "Pb", "Pb", "Pb", "Pb", "Pb", "Pb", "Pb", "Pb", "Pb", "O", "O", "O", "O", "O", "O", "O", "O", "O", "O", "O", "O", "O", "O", "O", "O", "O", "O", "O", "O", "O", "O", "O", "O", "O", "O", "O", "O", "O", "O", "O", "O", "O", "O", "O", "O", "O", "O", "O", "Ti", "Ti", "Ti", "Ti", "Ti", "Ti", "Ti", "Ti", "Ti", "Ti", "Ti", "Ti", "Ti", "Sr", "Sr", "Sr", "Pb", "Pb", "Pb", "Sr", "Sr", "Sr", "Sr", "Pb", "Pb", "Pb"], "cell": [[5.524, 0.0, 0.0], [0.0, 5.524, 0.0], [0.0, -0.003252, 47.397451]], "positions": [[1.283357, 1.473692, 47.380634], [1.275947, 1.485381, 7.925175], [1.264142, 1.496627, 15.856948], [4.037947, 1.275274, 7.930393], [4.027354, 1.263786, 15.860376], [1.477793, 4.249835, 47.37886], [1.486053, 4.247381, 7.925175], [1.496938, 4.25736, 15.855859], [4.248053, 4.037274, 7.930393], [4.260322, 4.024453, 15.860969], [-0.006432, 5.52789, 1.982017], [0.004009, 5.52316, 9.90973], [0.003193, 5.5223, 17.83924], [2.753076, 2.769353, 1.982027], [2.757991, 2.76116, 9.90973], [2.759447, 2.760719, 17.839232], [1.488929, 1.271944, 3.961003], [1.486053, 1.274938, 11.894285], [1.481642, 1.279246, 19.841178], [4.252981, 1.498291, 3.959158], [4.248053, 1.485045, 11.889067], [4.229141, 1.4652, 19.837677], [1.262641, 4.031983, 3.963867], [1.275947, 4.036938, 11.894285], [1.295789, 4.05586, 19.841391], [4.025639, 4.259222, 3.963416], [4.037947, 4.247045, 11.889067], [4.043167, 4.241684, 19.838216], [5.520058, 5.526145, 5.94498], [5.519991, 5.522824, 13.873622], [2.762871, 2.761412, 5.944974], [2.766009, 2.760824, 13.873622], [2.764853, 2.760252, 21.794164], [-0.005226, 0.003651, -0.004595], [0.0, 5.523328, 7.927784], [4.1e-05, 5.522578, 15.857674], [2.762, 2.761328, 7.927784], [2.762302, 2.760617, 15.85767], [-0.004081, 5.526886, 3.962178], [0.0, 5.522992, 11.891676], [0.000371, 5.522487, 19.826991], [2.758198, 2.764884, 3.962193], [2.762, 2.760992, 11.891676], [2.76224, 2.760461, 19.826983], [2.758208, 5.526522, 1.975033], [2.761705, 5.52316, 9.90973], [2.76192, 5.522322, 17.845475], [-0.002533, 2.764178, 1.983697], [0.000295, 2.76116, 9.90973], [0.000644, 2.760336, 17.839828], [2.760974, 5.524564, 5.945401], [2.762295, 5.522824, 13.873622], [5.522346, 2.76298, 5.945977], [5.523705, 2.760824, 13.873622], [5.523898, 2.760477, 21.793322], [1.307382, 1.453455, 23.764696], [1.302076, 1.457516, 31.644299], [1.300599, 1.458295, 39.519868], [4.038399, 1.274266, 23.76689], [4.034613, 1.270214, 31.647634], [4.033018, 1.270781, 39.522809], [4.031177, 1.282481, -0.015285], [1.486592, 4.246455, 23.763893], [1.489387, 4.24901, 31.644442], [1.488043, 4.249805, 39.520173], [4.217626, 4.067216, 23.767474], [4.221924, 4.061708, 31.647778], [4.220299, 4.062598, 39.523611], [4.22417, 4.060125, -0.0171], [0.00247, 5.522135, 25.73535], [0.002323, 5.521504, 33.614965], [-0.000776, 5.523646, 41.489881], [2.760347, 2.760314, 25.735349], [2.759431, 2.759504, 33.614965], [2.756873, 2.761066, 41.489879], [1.48997, 1.270401, 27.706977], [1.489387, 1.269999, 35.585488], [1.477503, 1.280434, 43.459583], [4.222239, 1.457933, 27.703964], [4.221924, 1.4573, 35.582151], [4.208184, 1.45112, 43.455979], [1.302435, 4.062133, 27.707057], [1.302076, 4.061492, 35.585631], [1.306824, 4.073762, 43.458649], [4.034687, 4.249678, 27.704158], [4.034613, 4.248794, 35.582295], [4.037187, 4.244744, 43.456624], [5.522278, 5.522627, 21.794161], [5.521931, 5.521801, 29.675656], [5.521677, 5.521288, 37.552818], [5.516538, 5.527085, 45.427961], [2.764505, 2.75982, 29.675666], [2.764569, 2.759288, 37.552818], [2.756103, 2.762781, 45.427963], [0.000425, 5.52236, 23.765497], [0.0, 5.521612, 31.646038], [-0.001446, 5.522375, 39.521296], [2.762382, 2.760351, 23.765492], [2.762, 2.759612, 31.646038], [2.760574, 2.760266, 39.5213], [2.757242, 2.765994, -0.00459], [0.000325, 5.522015, 27.705526], [0.0, 5.521396, 35.583891], [-0.004366, 5.524243, 43.457795], [2.762357, 2.760054, 27.705521], [2.762, 2.759396, 35.583891], [2.757848, 2.762299, 43.4578], [2.7625, 5.522239, 25.734092], [2.762085, 5.521504, 33.614965], [2.758917, 5.523447, 41.491391], [0.000656, 2.760212, 25.734899], [0.00027, 2.759504, 33.614965], [-0.002872, 2.761632, 41.49058], [2.762336, 5.522461, 21.796596], [2.762131, 5.521822, 29.675341], [2.761915, 5.521288, 37.552818], [2.757229, 5.524268, 45.424171], [5.52388, 2.759799, 29.675268], [5.52373, 2.759288, 37.552818], [5.521018, 2.761031, 45.428571]]}}, "run_times": ["r²SCAN relaxation of a strained layer in the DFT code, 4 runs (20 atoms): 47 to 89 s each on 16 vCPUs (AMD EPYC).", "r²SCAN bands and permittivity of a strained layer in the DFT code, 2 runs (20 atoms): 72 to 157 s each on 16 vCPUs (AMD EPYC, Intel Xeon).", "r²SCAN, HSE06, dielectric-dependent hybrid and spin–orbit levels of a strained layer in the DFT code, 2 runs (20 atoms): 105 to 142 s each on 16 vCPUs (AMD EPYC).", "r²SCAN relaxation of the superlattice (120 atoms): 183 s on 16 vCPUs (AMD EPYC)."]}